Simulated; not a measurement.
{"formula": "Fe2C", "space_group": "P-31m", "property": "optical response and colour of a metal", "method": {"name": "r²SCAN", "program": "dft", "known_error": "In our tests on 21 metals, its reflectance near 633 nm missed the measured one by 4 percentage points in the median, but by 19 to 28 in copper, TiN and AuAl₂, and in an earlier test by 38 in VN."}, "notes": ["The spectrum is that of independent particles, without local fields or spin–orbit coupling. The free electrons' damping isn't calculated, but taken as 0.1 eV. The transitions between bands are smeared by 0.1 eV, and their lifetimes, which would smooth peaks and dips, are left out.", "A reflectance is a flat surface's at normal incidence, and the colour is that of its mirror reflection in daylight. They and ε are means over polarisations. The film is free-standing and has that mean ε, and the sunlight is AM1.5G. The sphere is far smaller than the wavelength, and a value for a range is a mean over photon energy.", "These are the figures of the magnetic order that is given, and can change much with that order. The plasma energy and colour can be far off if the moments are false.", "The lowest plasmon is taken as the first energy at which ε₁ rises through zero with an ε₂ under 2, or under 5 if that zero is sharp. The strongest peak of energy loss can lie far higher. Over 8 eV ε₁ often grazes zero, so the plasmon can be many eV wide, and another zero could have counted. Its energy hasn't been tested against measurement.", "The remaining notes are on the crystal's structure and ground state.", "r²SCAN puts the magnetic metals Cr, Fe and Co too low in energy beside many of their compounds, so one that has been made can seem unstable, most of all where that element is among its competing phases.", "r²SCAN can give a metal moments that are too large, or that the real one lacks, and can choose the wrong order."], "caution": "The crystal's structure or ground state is in some doubt; see the notes after the results.", "values": {"unscreened_plasma_energy_of_free_electrons_eV": 3.48, "least_unscreened_plasma_energy_over_polarisations_eV": 3.32, "polarisation_of_plasmon_and_onset": "along c", "lowest_plasmon_eV": 12.49, "interband_onset_eV": null, "reflectance_percent": {"450 nm": 50, "550 nm": 49, "633 nm": 53, "650 nm": 53}, "permittivity_at_633_nm": {"ε1": 2.1, "ε2": 22}, "interband_ε2": {"0.5 eV": 67, "0.75 eV": 46, "1 eV": 33, "1.25 eV": 26, "1.5 eV": 23, "2 eV": 21, "3 eV": 15, "5 eV": 9.2}, "colour_CIELAB": {"L*": 76, "a*": 3, "b*": 1, "C*": 3}, "sunlight_absorbed_by_an_opaque_piece_percent": 44, "daylight_through_a_10_nm_film_percent": 24, "width_of_hyperbolic_range_eV": 0.0, "absorption_of_a_small_sphere_in_water_um2_per_um3": {"400 to 700 nm": 14, "700 to 1350 nm": 5.4}, "mean_interband_ε2_from_800_to_2500_nm": 37}, "structure": {"cell": {"a": 4.842, "c": 4.214}, "sites": [["Fe", "6k", 0.342, 0, 0.244], ["C", "1a", 0, 0, 0], ["C", "2d", "1/3", "2/3", 0.5]], "relaxed_in": "r²SCAN", "starting_structure": "a calculated one from the Alexandria database"}, "ground_state": {"method": "r²SCAN", "program": "dft", "energy_above_hull_meV_per_atom": 199, "magnetic_order": "ferromagnetic", "kind_of_order_is_decided_in_this_method": false}, "notes_on_the_results": {"notes": ["The free electrons' plasma energy is 3.48 eV (3.3 across c and 3.8 along c). The plasmon is given for light polarised along c, where the crystal conducts best. That polarisation's ε₁ first rises through zero at 1.32 eV, but with an ε₂ of 23 that is too damped to count as a plasmon. The lowest zero that is sharp, or has little loss, is the plasmon at 12.49 eV.", "For light polarised along c, the ε₂ of the transitions between bands is already over 1 at 0.3 eV, the lowest energy that is looked at, so no onset is given. A clear window, in which it stays under 1 just above the plasmon, is looked for only where the plasmon lies under 5 eV.", "At 633 nm, depending on the polarisation, it reflects 53% across c and 55% along c, a contrast of 2 points.", "The absorption of a small sphere of it in water has no strong, clear peak between 0.5 and 5 eV, but rises to 51 μm² per μm³ by 5 eV. The sphere's plasmon needs ε₁ near −3.5 and a small ε₂.", "From 4.80 eV to 5.79 eV, ε₁ is negative for one polarisation and positive for another, and that is the widest of several such stretches. But to count as hyperbolic it has to be larger in size than ε₂ in both, and no such range is 0.05 eV wide. Within that stretch it comes nearest at 5.48 eV, where ε is 1.2 + 9.1i across c and −1.5 + 9.0i along c.", "The remaining notes are on the crystal's structure and ground state.", "The magnetic order is undecided, since the lowest states are too close to rank with confidence."]}, "run_times": {"this_property": ["r²SCAN single point with independent-particle optics (9 atoms, 1,200 k-points, 121 bands, k·p interpolation between the k-points, spin-polarised): 63 s on 16 vCPUs (Intel Xeon)."]}}